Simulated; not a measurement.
{"formula": "BaCu2S2", "space_group": "Fddd", "property": "spin–orbit splittings at the band edges", "method": {"name": "r²SCAN with spin–orbit coupling", "program": "dft", "known_error": "In our tests on 11 semiconductors with no atom heavier than tellurium, r²SCAN's split-off energies were typically 5% under the measured ones (in Carrier and Wei, arXiv:cond-mat/0403409), while its gaps are usually too narrow, and its spin splittings have had only one test against measurement (Sakano et al., arXiv:1205.3005)."}, "notes": ["The bands, and so the gap, were made self-consistent with spin–orbit coupling, with no atom moved.", "The crystal has an inversion, which with time reversal keeps every level twofold, so no band's spins are split.", "The remaining notes are on the crystal's structure and ground state.", "r²SCAN puts Cu's and Ag's filled d levels too high, so such a compound's gap is typically 0.6 to 1.1 eV too narrow, and can close."], "values": {"r²SCAN_gap_without_the_coupling_eV": 1.42, "r²SCAN_gap_with_the_coupling_eV": 1.41, "valence_top_at": "Γ", "conduction_bottom_at": "Γ", "valence_spin_splitting_meV": 0, "valence_spin_splitting_coefficient_α_eV_Å": 0, "conduction_spin_splitting_meV": 0, "conduction_spin_splitting_coefficient_α_eV_Å": 0}, "measured": ["Measured on BaCu2S2 (α, Pnma): band gap 2.3 eV.", "Measured on BaCu2S2 (phase not stated): band gap 2.3 eV."], "structure": {"origin_choice": 2, "cell": {"a": 7.398, "b": 10.377, "c": 10.433}, "sites": [["Ba", "8a", 0.125, 0.125, 0.125], ["Cu", "16f", 0.125, 0.5041, 0.125], ["S", "16g", 0.125, 0.125, 0.429]], "relaxed_in": "r²SCAN", "starting_structure": "a calculated one from the Alexandria database"}, "ground_state": {"method": "r²SCAN", "program": "dft", "energy_above_hull_meV_per_atom": 57, "magnetic_order": "none"}, "notes_on_the_results": {"notes": ["Without the coupling, the conduction edge at Γ has three levels within 216 meV. With it, the second pair of levels there lies 62 meV higher than the first, and the third 217 meV higher. The closest fit to one threefold level has a split-off energy of 16 meV. That doesn't count as a value, since unrelated levels can fit so small an energy by chance.", "Without the coupling, the valence edge isn't a threefold level that lies clear of the other bands, so it gets no split-off energy.", "The remaining notes are on the crystal's structure and ground state.", "The crystal lies 57 meV per atom above another structure of this formula, one from our own calculations in space group P2_1/c.", "Another structure of this formula, a measured one (COD 1521193) in space group Pnma, lies 47 meV per atom below the crystal."]}, "run_times": {"this_property": ["r²SCAN+SOC single point with band energies (10 atoms, 45 k-points, with a search for the band edges over many further k-points): 20 s on 16 vCPUs (AMD EPYC)."]}}